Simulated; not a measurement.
{"formula": "BaCe(AsO4)2", "space_group": "P-3", "property": "relaxed structure and formation energy", "method": {"name": "r²SCAN", "program": "dft", "known_error": "On oxides and halides in our tests, it missed measured formation enthalpies by 0.07 eV per atom and volumes by 1% on average. Its competing phases and elements may have used any of our builds. Put on one zero, their energies agreed within 0.13 meV per atom in nine of ten, but about one magnetic run in fifty ended in another state."}, "notes": ["The hull is built from a list of measured and predicted phases of these elements, in the same method. Most of those were relaxed by a learned potential and then loosely by DFT, which in a few left the potential's cell as it was.", "A label such as O1 counts that element's sites, in the structure's order.", "The formation energy is relative to bcc Ba, fcc Ce, black As (not its usual form) and O₂ molecules.", "Our list of phases has no other structure of this formula, so none was compared.", "The gap in r²SCAN is typically 20 to 30% too narrow, by our tests."], "values": {"formation_energy_eV_per_atom": -2.331, "energy_above_hull_meV_per_atom": 35, "cohesive_energy_eV_per_atom": 5.2, "band_gap_eV": 1.81, "gap_is_direct": true, "least_direct_gap_eV": 1.81, "density_g_per_cm3": 4.55, "volume_Å3_per_atom": 16.88, "magnetic_order": "none", "dimensions_of_bonding": 3, "is_polar": false, "nearest_neighbours_Å": {"As–O": 1.65, "Ce–O": 2.23, "Ba–O": 2.97}, "neighbours": {"Ba": "12 O (6 at 2.97 and 6 at 3.16 Å) [distorted BaO₁₂ cuboctahedron]", "Ce": "6 O at 2.23 Å [CeO₆ octahedron, angles 81 to 99°]", "As": "4 O (1 at 1.65 and 3 at 1.70 Å) [AsO₄ tetrahedron]", "O1": "1 As at 1.65 Å and 3 Ba at 3.16 Å", "O2": "1 As at 1.70 Å, 1 Ce at 2.23 Å and 1 Ba at 2.97 Å"}, "shortest_distances_of_other_pairs_Å": {"Ba–Ce": 3.93}, "lowest_mixture_of_other_formulas": [{"formula": "BaAs2O6", "space_group": "P6_3/mcm", "share_of_atoms": 0.75, "formation_energy_eV_per_atom": -1.915, "structure_is_by_analogy": true}, {"formula": "CeO2", "space_group": "Fm-3m", "share_of_atoms": 0.25, "formation_energy_eV_per_atom": -3.718, "structure_is_from": "the Materials Project"}], "energy_above_that_mixture_meV_per_atom": 35}, "structure": {"cell": {"a": 5.458, "c": 7.854}, "sites": [["Ba", "1a", 0, 0, 0], ["Ce", "1b", 0, 0, 0.5], ["As", "2d", "1/3", "2/3", 0.2355], ["O", "2d", "1/3", "2/3", 0.0249], ["O", "6g", 0.0938, 0.3429, 0.3122]], "relaxed_in": "r²SCAN", "before_relaxation": {"source": "a calculated one from the Alexandria database", "space_group": "P-3", "cell": {"a": 5.648, "c": 7.863}, "sites": [["Ba", "1a", 0, 0, 0], ["Ce", "1b", 0, 0, 0.5], ["As", "2d", "1/3", "2/3", 0.2347], ["O", "2d", "1/3", "2/3", 0.0205], ["O", "6g", 0.1234, 0.3402, 0.3125]]}}, "notes_on_the_results": {"notes": ["DFT reaches this structure both by itself and after a learned potential has taken the relaxation's first steps. No distortion of lower symmetry was looked for, except any that an order of spins or orbitals brings, so the crystal may be unstable against one.", "Through its 12 O, Ba shares faces with 2 Ce, and edges with 6 Ba and 6 As. Through its 6 O, Ce shares faces with 2 Ba, and corners with 6 As. Through its 4 O, As shares edges with 3 Ba, and corners with 3 Ce.", "No moments survive from a start with parallel spins.", "The band gap is direct, at Γ. The conduction bands are as low at L, to within 0.01 eV."]}, "run_times": {"relaxation_and_ground_state": ["The learned potential PET-MAD, first guess at the structure, which DFT may not use (12 atoms): 11 s on 4 vCPUs (AMD EPYC).", "r²SCAN single point, 3 runs (12 atoms): from 12 s (48 k-points, spin-polarised) to 23 s (192 k-points) on 4 vCPUs (Intel Xeon), summing to 47 s.", "r²SCAN relaxation, 2 runs (12 atoms): 17 s (24 k-points, 7 steps) and 27 s (48 k-points, 10 steps) on 4 vCPUs (Intel Xeon).", "r²SCAN single point with band energies, 2 runs (12 atoms, 48 k-points): 16 s (bands at 37 k-points) and 17 s (bands at 53 k-points) on 4 vCPUs (Intel Xeon).", "Together these used 9.0 vCPU-minutes."]}}